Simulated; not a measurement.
{"formula": "Li4Fe2SiO7", "space_group": "P-1", "property": "band gap", "method": {"name": "HSE06, without phonons or spin–orbit coupling", "program": "dft", "known_error": "In our tests on 44 magnetic insulators of 3d metals, HSE06 missed the measured gap, mostly an edge of absorption, by 0.7 eV on average, and was usually too wide."}, "notes": ["Whether the gap is direct is judged in the zone of the magnetic cell, which is twice as large as the crystal's primitive cell and folds its bands.", "Excitations within a partly filled d shell can absorb light far below this gap.", "The remaining notes are on the crystal's structure and ground state.", "r²SCAN+U can choose the wrong magnetic order, or give one to a crystal that really has none."], "structure": {"cell": {"a": 4.913, "b": 4.985, "c": 5.039, "alpha": 95.19, "beta": 100.59, "gamma": 102.01}, "sites": [["Li", "2i", 0.1401, 0.2519, 0.549], ["Li", "2i", 0.4216, 0.8509, 0.7027], ["Fe", "2i", 0.3023, 0.5817, 0.1613], ["Si", "1a", 0, 0, 0], ["O", "1h", 0.5, 0.5, 0.5], ["O", "2i", 0.0616, 0.7, 0.8221], ["O", "2i", 0.1955, 0.9185, 0.308], ["O", "2i", 0.3307, 0.222, 0.9385]], "relaxed_in": "r²SCAN+U (U = 2.5 eV on Fe)", "starting_structure": "a calculated one from the Alexandria database"}, "values": {"band_gap_eV": 3.38, "gap_type": "indirect", "least_direct_gap_eV": 3.55, "sizes_of_the_largest_moments_within_atomic_spheres_μB": {"Fe": 3.94, "O": 0.18}}, "ground_state": {"method": "r²SCAN+U", "program": "dft", "energy_above_hull_meV_per_atom": 68, "band_gap_eV": 2.41, "magnetic_order": "antiferromagnetic"}, "run_times": {"this_property": ["HSE06 single point with band energies (28 atoms, 36 k-points, bands at 5 k-points, spin-polarised): 77 s on 16 vCPUs (Intel Xeon)."]}}